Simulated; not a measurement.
{"formula": "Na3Cr2SbS6", "space_group": "C2/m", "property": "magnetic ground state among collinear orders", "method": {"name": "r²SCAN", "program": "dft", "known_error": "On insulators without a U in our tests, it told rightly whether a magnet has a net moment or is an antiferromagnet in 124 of 135, missed measured ordered moments by 0.4 μB on average, and gave an order to 9 of 22 that really have none. Its competing phases and elements may have used any of our builds. Put on one zero, their energies agreed within 0.13 meV per atom in nine of ten, but about one magnetic run in fifty ended in another state."}, "notes": ["The moments are spins alone, and a site's is that within a sphere whose radius is about 0.4 of its atom's shortest bond.", "A label such as S1 counts that element's sites, in the structure's order.", "The values with spin–orbit coupling rest on a further run, with no atom moved and the spins started along c. All the others leave it out."], "caution": "Some of these results are doubtful; see the notes after them.", "values": {"magnetic_order": "ferromagnetic", "kind_of_order_is_decided_in_this_method": false, "net_moment_μB_per_formula_unit": 6.0, "magnetisation_T": 0.3, "site_moments_μB": {"Cr": 2.82, "S1": -0.04, "S2": -0.05}, "with_spin_orbit": {"sizes_of_spin_moments_μB": {"Cr": 2.82}, "net_spin_moment_μB_per_formula_unit": 6.0}, "without_it_on_the_same_k_points": {"sizes_of_spin_moments_μB": {"Cr": 2.82}, "net_spin_moment_μB_per_formula_unit": 6.0}, "list_of_orders": [{"order": "parallel spins", "energy_meV_per_magnetic_atom": 0}, {"order": "spins opposed in none of the Cr–Cr pairs at 3.70 Å, none at 3.73 Å and all at 6.88 Å", "energy_meV_per_magnetic_atom": 0.2}, {"order": "spins opposed in none of the Cr–Cr pairs at 3.70 Å, all at 3.73 Å and all at 6.88 Å", "energy_meV_per_magnetic_atom": 9.6}, {"order": "spins opposed in 1/4 of the Cr–Cr pairs at 3.70 Å, half at 3.73 Å and 1/4 at 6.88 Å", "energy_meV_per_magnetic_atom": 9.7}, {"order": "spins opposed in all of the Cr–Cr pairs at 3.70 Å, none at 3.73 Å and none at 6.88 Å", "energy_meV_per_magnetic_atom": 10.8}]}, "structure": {"cell": {"a": 6.42, "b": 11.133, "c": 6.898, "beta": 108.35}, "sites": [["Na", "2a", 0, 0, 0], ["Na", "4g", 0, 0.34, 0], ["Cr", "4h", 0, 0.1673, 0.5], ["Sb", "2d", 0, 0.5, 0.5], ["S", "4i", 0.2087, 0, 0.7094], ["S", "8j", 0.2485, 0.1811, 0.2908]], "relaxed_in": "r²SCAN", "starting_structure": "a calculated one from the Alexandria database"}, "ground_state": {"method": "r²SCAN", "program": "dft", "energy_above_hull_meV_per_atom": 57}, "notes_on_the_results": {"notes": ["By their coarse meshes of k-points, the list's energies can be several meV off.", "The magnetic order is undecided, since the lowest states are too close to rank with confidence. One of them has opposed spins and no net moment, and the values are for another.", "This is the lowest state found from 14 collinear starts. The list's distances and energies, per Cr, are from rougher runs with fewer k-points, on the structure relaxed from parallel spins. With the full k-points, and relaxed only where that promised a gain, the best other state lies 0.2 meV per Cr higher. The gap depends on the order: in r²SCAN and on the same k-points, another state, with opposed spins and no net moment, has a gap that is 0.24 eV wider. The list leaves out further states, from +10.1 up.", "Without a U, the gap in r²SCAN of a compound with moments on an open d shell can be several times too narrow."]}}